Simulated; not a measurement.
{"formula": "BaRhIn4", "space_group": "Pmma", "property": "barrier to an atom's migration", "of": {"atom": "In", "mechanism": "interstitial", "path": "the easiest"}, "method": {"name": "r²SCAN in a supercell, on paths from nudged elastic bands in the learned potential PET-MAD", "program": "The DFT code, with UPET 0.3.1 and ASE 3.30 for the paths", "known_error": "For self-interstitials in our tests, plain r²SCAN was within 0.06 eV of the measured barrier in four pure metals, and 0.8 eV above it in platinum."}, "notes": ["The barrier is the least energy, above the lowest form of one isolated interstitial, at which the hops that were found join into an endless path. The energy to make the interstitial, its binding to other defects, and zero-point motion are left out.", "The supercell has 48 atoms and repeats every 11.8 Å, with the crystal's lattice held. The interstitial is neutral, since the crystal is a metal.", "The potential's own figures, the hops' lengths and the size corrections come from structures that the learned potential PET-MAD relaxed and DFT didn't. The potential was trained on r²SCAN.", "Each energy has its own size correction, for the strain between the defect and its periodic copies, which the potential finds in a cell of 288 atoms.", "DFT starts each form from the potential's structure, and can relax it into another, so two forms with one energy in DFT may have become the same.", "The limiting hop is that of DFT's path, and needn't be the one that sets the potential's own barrier.", "An element's sites are numbered in the order in which the structure lists them.", "The search follows a limited number of forms and hops, and can miss a lower path.", "Fixed settings of the search for hops, unless a run says otherwise: BFGS relaxes the defect's forms to 0.015 eV/Å or for 150 steps, whichever comes first. Each hop is first relaxed halfway along, in up to 5 of the roomiest ways past the atoms in between. Only hops that may bear on a barrier, and a few more, get a band, by one of those ways. Another way gets one only if its middle lies below that band's top, so a lower way can be missed. A band starts with 5 to 9 images between its ends, and has springs of 1 eV/Å² and the improved tangent. FIRE moves it to 0.3 eV/Å or for 25 steps, and then, with its top image climbing and looser limits for the others, to 0.04 eV/Å or for 80 steps. A band that passes a resting place is split there. A top image that hasn't settled is then moved on its own, by BFGS. A hop is given up if its ends relax to other places, if over 0.12 eV/Å is left on its top image, or if an atom jumps over 2.2 Å between images. In a larger cell BFGS relaxes each form and saddle to 0.01 eV/Å or for 110 steps, with a saddle kept from moving along its unstable mode, or along its band if none is found. It counts as lost there if its fastest atom's distance to one of its 4 nearest neighbours changes by over 0.3 Å. Any band still running 120 minutes into the search is stopped, and so is any relaxation at 180 minutes.", "Fixed settings of the denser bands in PET-MAD: up to 12 hops that still have no saddle, and may decide the easiest path or the barrier that was asked for, get such bands from two starts, and keep the lower. Those have 7 to 35 images between their ends, whatever number the run has set, and springs of 5 eV/Å². FIRE moves them whole for up to 250 steps, and only then do their top images climb, by BFGS. They are given up 220 minutes into the search, and in this potential the search's other two limits on time are 180 minutes longer than usual.", "Fixed settings of DFT's correction of a hop: it takes up to 10 quasi-Newton steps, which start from the potential's force constants and move no atom over 0.2 Å. They end once the next is predicted to change the energy by under 0.02 eV, or 0.06 after the last that is allowed, and that change is added. A saddle whose first forces reach 0.15 eV/Å (rms) is also tested by a step off it, if any step is left."], "structure": {"cell": {"a": 8.698, "b": 4.42, "c": 7.994}, "sites": [["Ba", "2e", 0.25, 0, 0.3955], ["Rh", "2e", 0.25, 0, 0.8215], ["In", "2a", 0, 0, 0], ["In", "2f", 0.25, 0.5, 0.0565], ["In", "4j", 0.0691, 0.5, 0.7083]], "relaxed_in": "r²SCAN", "starting_structure": "a calculated one, made by putting other elements into a structure from the Materials Project or the Crystallography Open Database and relaxing it with the learned potential PET-OMat"}, "values": {"barrier_eV": 0.13, "path_crosses_the_crystal": "along c", "hops_calculated_in_DFT": [{"between": "form C and form C", "length_Å": 1.44, "direction": "in the ac plane", "saddle_above_the_lowest_form_eV": 0.12}, {"between": "form A and form C", "length_Å": 1.52, "direction": "in the ac plane", "saddle_above_the_lowest_form_eV": 0.13}, {"between": "form B and form C", "atoms_move_by_Å": [2.7, 2.44, 1.34], "saddle_above_the_lowest_form_eV": 0.17}, {"between": "form A and form C", "atoms_move_by_Å": [2.44, 2.44], "saddle_above_the_lowest_form_eV": 0.18}, {"between": "form B and form A", "atoms_move_by_Å": [2.68, 2.44, 1.34], "saddle_above_the_lowest_form_eV": 0.18}, {"between": "form A and form A", "atoms_move_by_Å": [2.44, 2.44], "saddle_above_the_lowest_form_eV": 0.18}], "energy_above_the_lowest_form_eV": {"form B": 0.0, "form A": 0.02, "form C": 0.04}, "neighbours_of_the_moving_atom": {"at_the_limiting_saddle": "1 Rh at 2.63 Å and 3 In at 2.72 to 3.10 Å", "nearest_other_atom_there": "Ba at 3.06 Å", "nearest_Rh_there_had_they_not_moved": "2.55 Å"}, "size_correction_in_the_barrier_eV": 0.01, "by_the_learned_potential_alone": {"barrier_eV": 0.24, "energies_along_the_limiting_hop_without_size_correction_eV": [0.0, 0.03, 0.09, 0.15, 0.19, 0.2, 0.19], "limiting_hop_bows_by_Å": 0.0}}, "ground_state": {"method": "r²SCAN", "program": "dft", "energy_above_hull_meV_per_atom": 17, "magnetic_order": "none"}, "notes_on_the_results": {"notes": ["As the potential relaxes it, without DFT, the interstitial can rest in several forms. Form A is at (0.04, 0.00, 0.24), with 1 Rh at 2.63 Å, 5 In at 2.77 to 3.13 Å and 1 Ba at 3.04 Å. Form B, which is 0.01 eV lower, is a pair of In atoms 2.68 Å apart, in place of one on a site of In1. Form C, which is 0.18 eV higher, is at (0.02, 0.00, 0.59), with 1 Rh at 2.70 Å, 4 In at 2.76 to 3.21 Å and 2 Ba at 3.08 Å. Form D, which is 0.26 eV higher, is a pair of In atoms 2.58 Å apart, in place of one on a site of In3.", "The path also needs 1 other kind of hop, with a lower saddle, which this calculation left to the potential.", "On the potential's interstitial and saddle, r²SCAN found forces of 0.06 eV/Å (rms). Relaxing them in r²SCAN moved atoms by up to 0.14 Å. That took 1 step for the interstitial and 1 step for the saddle.", "Of 33 candidate hops, the potential has a finished band for 24. The search dropped 3 of the 33 beforehand, for lying over about 5 eV halfway or for sliding to another resting place. With no correction for the cell's size, it has the limiting hop's top at 0.20 eV. The lowest hops that this calculation left to the potential are one from form B to form A, of 1.34 Å in the ac plane, with its top at 0.02 eV; one from form C to form C, in which 2 atoms move together, by 2.45 and 2.44 Å, at 0.29 eV; one from form B to form D, in which 3 atoms move together, by 2.27, 1.34 and 1.20 Å, at 0.38 eV. Those with no finished band include one from form D to form D, in which 3 atoms move, by 2.14, 1.20 and 1.20 Å, whose roughly relaxed middle lies at 0.58 eV.", "By the potential alone, on structures that it relaxed and with its size corrections, joining hops into one network in the bc plane takes 0.03 eV more than its own easiest path.", "Joining hops into one network in all three directions takes 0.42 eV without a size correction, by a calculation that rests partly on structures which only the potential relaxed.", "In the supercell the potential has 0.27 eV for the saddle that limits its own easiest path, and on the same structures, with no atom moved, a second potential, PET-OMat, has 0.15 eV."]}, "run_times": {"this_property": ["The learned potential PET-MAD, relaxations and nudged elastic bands for an interstitial's hops, then single points of the smaller cell in PET-OMat (49 atoms, at least 24 paths, minima and saddles relaxed again with 289 atoms): 36 min on 16 vCPUs (AMD EPYC).", "The learned potential PET-MAD, finite-difference Hessian to precondition DFT's steps, 9 runs (49 atoms): 29 to 49 s each on 4 vCPUs, summing to 5.7 min.", "r²SCAN single point, 18 runs (49 atoms, 4×4×4 k-mesh): 61 s to 2.6 min each on 16 vCPUs (AMD EPYC), summing to 31 min.", "Together these used 18 vCPU-hours."]}}